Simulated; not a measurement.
{"formula": "KClO3", "space_group": "P2_1/m", "property": "band gap", "method": {"name": "HSE06, without phonons or spin–orbit coupling, but for the values that name the coupling", "program": "dft"}, "notes": ["HSE06's band edges were sought on its k-mesh, at points where the ground state's bands lie at or near their edges, and where its own levels pointed to a narrower gap. So a place that symmetry doesn't fix is usually taken from those bands, and is only rough.", "Coordinates of k are in the reciprocal axes of the conventional cell."], "values": {"band_gap_eV": 7.18, "gap_type": "direct", "valence_top_at": "near k = (0.5, 0.28, −0.49)", "conduction_bottom_at": "near k = (0.5, 0.28, −0.49)", "least_direct_gap_eV": 7.18, "band_gap_with_spin_orbit_eV": 7.18}, "measured": ["Measured: band gap 8.0 eV (reflection and photoemission yield spectra)."], "structure": {"cell": {"a": 4.657, "b": 5.57, "c": 6.904, "beta": 107.95}, "sites": [["K", "2e", 0.1481, 0.25, 0.2896], ["Cl", "2e", 0.4469, 0.25, 0.8259], ["O", "2e", 0.7829, 0.25, 0.8808], ["O", "4f", 0.3385, 0.0351, 0.6949]], "relaxed_in": "r²SCAN", "starting_structure": "a measured one from the Crystallography Open Database"}, "ground_state": {"method": "r²SCAN", "program": "dft", "energy_above_hull_meV_per_atom": 105, "band_gap_eV": 5.95, "magnetic_order": "none"}, "notes_on_the_results": {"notes": ["The valence bands are as high at a point near k = (0.5, 0.19, −0.5), to within 0.01 eV.", "Spin–orbit coupling doesn't change the gap in r²SCAN on this structure, and so is taken not to change HSE06's."], "on_the_method": {"known_error": "In our tests on 19 crystals other than halides to which it gave over 6 eV, HSE06 missed the measured gap, mostly an edge of absorption, by 0.65 eV on average, and was usually too narrow."}}, "run_times": {"this_property": ["HSE06 single point with band energies (10 atoms, 36 k-points, bands at 9 k-points): 12 s on 16 vCPUs (AMD EPYC).", "r²SCAN+SOC single point with band energies (10 atoms, 60 k-points, with a search for the band edges over many further k-points): 10 s on 16 vCPUs (AMD EPYC).", "Together these used 5.9 vCPU-minutes.", "Of these, the runs added for a study of the band edges with spin–orbit coupling (methods run: r²SCAN+SOC) used 2.7 vCPU-minutes.", "A calculation may also rest on runs that weren't added for it."]}}